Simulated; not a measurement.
{"formula": "As2S3", "space_group": "C2/m", "property": "orbital make-up of the electronic states", "method": {"name": "r²SCAN+rVV10, with Löwdin's projections of the states", "program": "our DFT code", "known_error": "In our tests on 61 crystals, our DFT code and VASP agreed within 0.05 eV on a centre and 1 point on a share nine times in ten, but another choice of orbitals often changes a share by 10 to 60% of itself, and typically moves a centre by 0.1 eV, or by 0.3 for an early metal's d and 0.7 for a metal's p."}, "notes": ["Our DFT code projects the states on free atoms' orbitals, made orthogonal by Löwdin's method, and our own script averages over energy, so counts and shares are approximate.", "A shell's centre is the mean energy of the middle 80% of its filled states, over all its element's atoms, and its marks are the means around their 10% and 90% points. Its count includes its share of the bonds, so a formally empty shell has one too.", "Energies are from the valence-band top, and states are counted down to −17 eV. A shell may have gaps between its marks, so its centre is a mean and needn't be a level. Weight in a distant band can pull a mark far out, and the centre too.", "The shares of the highest filled and the lowest empty state are means over any states that are degenerate with them. Those within 0.3 eV can differ, since a flatter band nearby can outweigh that state.", "The rest of the states lies in shells that aren't named, such as most elements' outer s, or in no orbital, as between the atoms."], "caution": "The crystal's structure or ground state is in some doubt; see the notes after the results.", "values": {"filled_shells": {"As 4s": {"electrons_per_atom": 1.9, "centre_eV": -10.24, "lower_mark_eV": -15.3, "upper_mark_eV": -1.5}, "As 4p": {"electrons_per_atom": 2.6, "centre_eV": null, "lower_mark_eV": null, "upper_mark_eV": -2.1}, "S 3p": {"electrons_per_atom": 4.4, "centre_eV": -3.13, "lower_mark_eV": -7.1, "upper_mark_eV": -0.8}}, "shares_within_0.3_eV_of_the_valence_band_top_percent": {"S 3p": 76, "As 4s": 17, "As 4p": 4, "the rest": 3}, "shares_within_0.3_eV_of_the_conduction_band_bottom_percent": {"As 4p": 56, "S 3p": 21, "As 4s": 3, "the rest": 20}, "shares_of_the_highest_filled_state_percent": {"S 3p": 77, "As 4s": 19, "As 4p": 3, "the rest": 2}, "shares_of_the_lowest_empty_state_percent": {"As 4p": 53, "S 3p": 21, "As 4s": 6, "the rest": 21}}, "structure": {"cell": {"a": 13.394, "b": 3.557, "c": 9.2, "beta": 95.42}, "sites": [["As", "4i", 0.1124, 0, 0.4292], ["As", "4i", 0.2965, 0, 0.8665], ["S", "4i", 0.139, 0, 0.9547], ["S", "4i", 0.2621, 0, 0.3308], ["S", "4i", 0.468, 0, 0.7059]], "relaxed_in": "r²SCAN+rVV10", "starting_structure": "a calculated one from the Open Quantum Materials Database"}, "ground_state": {"method": "r²SCAN+rVV10", "program": "our DFT code", "energy_above_hull_meV_per_atom": 61, "magnetic_order": "none"}, "notes_on_the_results": {"notes": ["Part of As 4p lies far down, among the s bands, which pull its lower mark down to −13.0 eV, and can pull its centre too, which comes out at −5.10 eV, so neither is given as a value.", "The remaining notes are on the crystal's structure and ground state.", "The crystal lies 61 meV per atom above another structure of this formula, a measured one (COD 9008211) in space group P2_1/c, whose strongest bonds, judged by their lengths, form layers.", "At its size, the gap in r²SCAN+rVV10 is typically 20 to 40% too narrow, by our tests, and can be under half the real one."]}, "run_times": {"this_property": ["Our DFT code, r²SCAN+rVV10 single point with density of states (10 atoms, 324 k-points, 1,536-point k-mesh for the density of states): 36 s on 16 vCPUs (AMD EPYC)."]}}